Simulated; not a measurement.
{"film": "ScSi", "face": "ScSi(010)", "precursor": "Sc(acac)3", "co_reactants": ["Si3H8"], "abbreviations": {"Hacac": "acetylacetone (enol), C5H8O2", "acac": "acetylacetonate, C5H7O2"}, "about": "A calculated cycle of thermal atomic layer deposition (ALD), in growth on one face of the film itself, so it says nothing of nucleation on another material. Its values are calculated, and use a measurement only where they say so. The precursor and the process may never have been tried, and volatility wasn't calculated. * marks an adsorbed species, (g) a gas and (s) a solid. Formulas show which atoms are joined, and no multiple bonds.", "caveat": "In rev-vdW-DF2's tests of this slab with Cl, CO and an adatom, a finer k-mesh than the energies' moved an energy of adsorption by up to 0.01 eV (0.6%), a wider cell (where the site was the same) by 0.007 eV (0.3%), and more held layers by 0.02 eV (1.1%), where the percentages are of those energies' mean size. Its low work function can bring the program's warning of density in the vacuum, but 7.5 Å more vacuum moved the energies of HN(CH₃)₂, CH₃ and Br by at most 0.001 eV (0.1% of their binding).", "series": ["Thermal ALD on ScSi(010) with Si3H8, in which the metal's precursor changes", "Thermal ALD on ScSi(010) from Sc(acac)3, in which the co-reactant changes", "Thermal ALD from Sc(acac)3 and Si3H8, in which the film or its face changes"], "conditions": "Sc(acac)3 at 10 Pa for 2 s, then Si3H8 at 100 Pa for 10 s, each followed by 5 s in vacuum.", "method": {"slab": "The slab was cut from the crystal at rev-vdW-DF2's lattice (a = 3.975, b = 9.870, c = 3.658 Å), and is 7.6 Å thick, with its lowest 50% of atoms held and Sc and Si outermost. In rev-vdW-DF2 it had the lowest surface energy of 26 endings of 9 low-index faces that aren't polar, each in its smallest cell, at chemical potentials midway between those of the film's equilibria with its two neighbouring solids.", "dft": "Plane-wave PAW DFT in our DFT code. Each adsorbed fragment and each step was calculated alone on a slab about 11 to 14 Å wide. Learned potentials proposed poses and paths, and rev-vdW-DF2 gave the structures and the adsorbates' harmonic vibrations. r²SCAN+rVV10, optB88-vdW and RPBE are single points on those. optB88-vdW is close kin to rev-vdW-DF2, so their agreement shows little. RPBE has no dispersion, and can leave a molecule unbound on those structures, which acts as a false barrier to its landing, so its kinetics means little for bulky precursors.", "network": "The steps were listed by rule: the loss of each ligand, the scissions of small fragments, chosen transfers of H and of ligands, and the ways to volatile products. A step outside that list may be faster. A metal complex or silane that any of our cycles doses is taken only in the pose in which it lands, even where a step makes it on the face. Some have a form that is lower by 0.2 to about 2 eV, so such a step can be far too slow. A larger ligand breaks down only by the one or two routes that a rough search with the learned potential PET-MAD found easiest, and takes H in one order. That choice matters: for one Ru precursor, adding other cycles' carbon fragments cut the growth 7 to 600 times, and the precursor's own deposition thousands of times.", "rates": "Harmonic transition-state theory, on the adsorbates' own modes less a saddle's lowest, with those under 50 cm⁻¹ raised to that, and ideal gases with their full entropy. There's no tunnelling, and equivalent paths count once. Diffusion and a molecule's landing in its adsorbed state are assumed to have no barrier. An atom joins or leaves a solid, with no barrier, as a bare adatom. On a flat face a lone one usually lies well above the solid, so the last ligand may leave more easily at a real step or island. A metal atom can also do so with one of the face's O, as at a kink, and in a further run with one halogen. Either can give etching, which may or may not be real. Where DFT's layers of a compound film's own elements, or of Al or Zn, gather into islands, atoms also pass straight between those and the solids, which can speed etching as well as growth, though a step's values are a lone adatom's. Other atoms first have to leave theirs.", "simulation": "Our own mean-field rate equations, with 15 sites a nm² and nothing fitted to measurements, ran from the clean face for up to 100 cycles. Residues can go on building up for thousands, so even a growth that isn't marked as still changing may later fall, or stop. By-products never return, one with a metal, Si or B but no C or H leaves no faster than its vapour pressure in that functional allows (where it isn't also a reactant, and the calculated solids and 100 Pa of O2 can make it up; RPBE's is often many powers of ten above the others', and can give false etching), and the face keeps its structure. In a cycle, residues stay on top and block the face, and a solid that their chemical potentials favour is only noted. The precursor was also run by itself, on the steps that all its cycles on this face share, and once more with its metal's carbides, nitrides, oxides and phosphides free to grow and one atomic layer of the film within reach. Any carbon of its own can also become graphite, with no barrier, in a third such run, and in no other. In those three its own O, and its N except on a nitride, are crowded as its other fragments are. No other solid has a surface of its own, so the model can miss the growth of an oxide that ends a real window. The cycles ended sooner only where they repeated exactly, or were very slow to integrate. Any others are marked as still changing if their deposit varied by over 5% plus 0.005 atoms a nm² in the last 30, unless they swing. A swing's mean can depend on the time steps. The metal and each calculated compound of the film's two elements can grow, with no barrier to nucleation or to mixing, though a bare metal atom reaches a compound only through its pure solid, and one atomic layer of the earlier film can react in each cycle, or in the whole of a reactant's run by itself. Many windows rest on that depth. Si or B that nothing takes up stays adsorbed, so its dose limits itself by assumption. Bare foreign adatoms that are under 1e-20 a site name no solid, unless the face also holds islands of them, or bare carbon chains.", "crowding": "A fragment's binding weakens as in DFT's layers of it, or of one with the same two or more atoms other than H, and steeply beyond the densest, which a small cell can make too sharp for a large ligand. Any other, and NH3, is raised by the layer's spreading pressure times its van der Waals footprint, and if it's volatile by at most its binding. Any attraction in DFT's layers is left out, unless single atoms gather into islands. A gas with a calculated vapour pressure counts as volatile above 1e-4 Pa, a sharp switch that can itself start or stop the growth. Only this cycle's own layers lend their curves, so another cycle on this face may crowd the same fragment differently. A molecule that may lie on top of the layer takes almost no room, so one that evaporates slowly can pile up past a layer. A metal complex's saddle is raised as its reactants are, and any other by the mean of its two sides. There are no hydrogen bonds between unlike species, so NH3 and H2O are hindered too much. In 5678 of our rev-vdW-DF2 calculations of a fragment or a saddle in a layer of another, made after this rule was chosen, the mean rise was 0.52 eV, and 0.80 eV by this rule, whose mean error was 0.50 eV (77% of the rises' mean size). 40% of those layers were of O, CO, Cl or F, and 75% on pure metals. A full layer can jam, since a step's products need their whole size in it, which can give a false lack of growth. Growth can be very sensitive to those sizes: making one residue 7% smaller cut one cycle's a hundredfold, and giving fragments that differ only in H their own sizes, in place of one, moved some onsets by over 200 K, in several functionals alike. The model also assumes that H crowds only H, that bare metal atoms crowd only each other, that a co-reactant's own O, N, halogen, Si, B, Al or Zn species crowd only each other (but for O beside a halide or oxide precursor), and that all the rest crowd each other. In DFT's layers those groups do crowd each other. The assumption stands in for a real layer's defects and for reactions on top of it, so the groups' amounts can add up to more than a real face holds. One further run has a single group. Where a layer was calculated in two cells, and its lone fragment binds more strongly in the wider one than in the narrower, that gain is left out, as is any smaller repulsion."}, "checks_against_measurements": ["This model missed our pass mark against published processes (70% of each outcome right, and temperatures within 50 K, better than guessing their median and 75% in order). So did an earlier version, whose cases guided its changes. It ran at its own doses, on flat faces, and is fitted to no case, but wasn't built blind to any. Growth counted, self-limited or not, at any temperature that the paper tried, unless one foreign solid stayed favoured. The figures are rev-vdW-DF2's. Its new cases are too few for a pass. Of 6 processes that grew the metal, it grew it in 3, but all of those are just old cases with one more dose. In 6 that grew an oxide or a nitride, it grew no metal, but nothing else either. For 7 precursors, its temperatures of decomposition were a mean 219 K from the published ones (42% of the absolute temperature; +162 K with its sign), or 120 K (23%; +40 K) if their carbon can become graphite, against 85 K for guessing their median. Many of the published ones are only upper bounds, and one is disputed. On the old cases, which are no test of the changes, it grew the metal in 19 of the 24 that did (RPBE in 4, and rev-vdW-DF2 in 2 if every adsorbate crowds every other), and wrongly in 3 of the 11 that didn't. It was off by 78 K (16%; +58 K) in 18 lowest reported temperatures of growth, against 47 K for guessing, and by 267 K (50%; +255 K) in 8 of decomposition, or 126 K (24%; +37 K) with graphite, against 86 K. Temperatures outside 50 to 650 °C count as those ends, and without graphite 9 of the 15 precursors didn't decompose below 650 °C. Most of the processes that grew the metal burn the ligands of Ru, Rh or Ir, and none confirms the model's growth from a chloride, or of a silicide or an aluminide.", "The model also missed our pass mark on published processes for Co, Cu, Ni, Pt, W and four nitrides, with no silicide or aluminide among them. They were listed beforehand, but the model was then changed after runs on closely related cycles, and a few weren't calculated. In rev-vdW-DF2 it grew the metal in 13 of 15 that did (7 if every adsorbate crowds every other, and 4 in RPBE), though two of those were only a Cu precursor's own decomposition. The count stayed at 13 until more of nitrogen's steps were added, which made it 14, but that came after these results had been seen, so the gain is no test. It grew the metal in just 2 of 12 more that had been set aside as poorer tests. It grew a conducting nitride in 2 of 10 that did, and only from 450 °C. Of 28 that gave an oxide, another nitride or nothing, it wrongly grew the conductor in 11 (4 with that crowding), and nothing in 14. With O₂ or O₃ as the only co-reactant, all 12 processes of Co, Cu, Ni and W really gave oxides, but it gave the metal in 7. It was off by a mean 122 K (23% of the absolute temperature; +89 K with its sign) in 11 lowest reported temperatures of growth, most of all on the nitrides, against 79 K for guessing their median. In 11 temperatures of decomposition, many only bounds and none on Cu or Ni, it was off by 264 K (51%; +264 K), or 135 K (26%; +84 K) with graphite, against 66 K. Those figures count as 650 °C the 2 that didn't grow below that, and the 7 that didn't decompose (1 with graphite).", "Against the tabulated enthalpies of 26 whole reactions of 12 precursors (halides, carbonyls and RuO₄), for each molecule of precursor, the mean absolute error was 1.57 eV (47% of the mean size) in rev-vdW-DF2, 1.59 (47%) in r²SCAN+rVV10, 1.94 (57%) in optB88-vdW and 1.76 (52%) in RPBE. Every one was too far uphill in every method, so the methods' spread doesn't show this error. VASP repeated three of them in all but RPBE, and was a further 0.05 to 0.36 eV uphill (2% to 13% of the error). In rev-vdW-DF2, 93 differences between them of over 0.3 eV (5.1 on average) were 15% off, and 95% had the right sign. So rev-vdW-DF2 missed our pass mark (0.5 eV and 15%). For 3 that burn two precursors' ligands, the mean absolute error was 5.53 eV (8.9% of the mean size) in rev-vdW-DF2, 4.46 (7.1%) in r²SCAN+rVV10, 5.67 (9.1%) in optB88-vdW and 4.88 (7.8%) in RPBE. So rev-vdW-DF2 missed our pass mark (the same).", "Against 15 barriers of small molecules on Ru, Rh, Ir and NiAl, derived from measurements (three are those of functionals that match molecular beams, one of them RPBE), the mean absolute error was 0.41 eV (46% of the mean size) in rev-vdW-DF2, 0.50 (55%) in r²SCAN+rVV10, 0.35 (39%) in optB88-vdW and 0.16 (18%) in RPBE. On average rev-vdW-DF2 put the 7 from the gas 0.56 eV (77%) too low, the 5 splittings on the surface 0.29 eV (31%) too low and the 3 recombinations 0.28 eV (22%) too high. In rev-vdW-DF2, 29 differences between them of over 0.2 eV (0.87 on average) were 58% off, and 86% had the right sign. So rev-vdW-DF2 missed our pass mark (0.2 eV and 25%, with differences under 50% off and 85% right in sign). RPBE met it. Trends between faces are barely tested. No measured case had a halogen, a precursor or a large ligand, or was on Mo or a silicide.", "Against 9 binding energies of H, O and small molecules on Ru, Rh and Ir, derived from measurements, the mean absolute error was 0.33 eV (29% of the mean size) in rev-vdW-DF2, 0.49 (43%) in r²SCAN+rVV10, 0.33 (29%) in optB88-vdW and 0.29 (25%) in RPBE. In rev-vdW-DF2, all of them were too strong. RPBE's error is mostly that of NH₃ and two alkanes, which it binds too weakly or not at all. In rev-vdW-DF2, 7 differences between them of over 0.2 eV (0.61 on average) were 25% off, and 100% had the right sign. So rev-vdW-DF2 missed our pass mark (0.2 eV and 25%, with differences under 50% off and 85% right in sign). Trends between faces are barely tested. No measured case had a halogen, a precursor or a large ligand, or was on Mo or a compound."], "this_network": {"fragments": 91, "steps": {"with a saddle": 123, "with no saddle on their lowest proposed path": 1, "with an estimated top": 2}, "layers": 15}, "how_steps_are_given": "Each functional's list is the reaction energy and the barrier (electronic, in eV), and log10 of the rate constant per second at 200, 300 and 400 °C. All are for the bare face, and count from reactants that lie apart, so crowding changes them. A rate is the constant times each reactant's coverage, and a landing's is for one site at its dose's pressure. The bonds and the prefactor are rev-vdW-DF2's, and the prefactor goes with the electronic barrier at 300 °C. The lists of fastest steps rank only scissions, chosen transfers and desorption, and not additions or most other reverse steps, which may be faster.", "cycle": {"simulation": "rev-vdW-DF2's at 400 °C", "outcome": "no growth of ScSi, with solid SiC favoured", "route": "A closed route for one unit of film, which doesn't run at any useful rate. It's pieced together from the commonest steps in any of that simulation's cycles, with a preference for taking up a co-reactant and for ordinary by-products.", "net": {"reaction": "Sc(acac)3(g) + 1/3 Si3H8(g) → ScSi(s) + 9/4 CH3C(O)CHCCH2(g) + 15/4 CO(g) + 61/12 H2(g)", "electronic energy, and free energy at 200, 300 and 400 °C with each gas at 1 bar, in eV": {"rev-vdW-DF2": [14.62, 6.44, 5.01, 3.57], "r²SCAN+rVV10": [15.88, 7.7, 6.27, 4.84], "optB88-vdW": [14.63, 6.46, 5.02, 3.59], "RPBE": [12.93, 4.75, 3.31, 1.88]}, "agreement": "The functionals agree on the sign at 300 °C, where they differ by up to 2.96 eV, or 60% of its mean size.", "by_other_methods": {"about": "Enthalpy at 298 K, partly from measurement. The gases and the solid's free atoms are in each method, in Gaussians, with rev-vdW-DF2's vibrations. The atoms condense by their elements' measured enthalpies of sublimation (CRC Handbook, 2000), and a compound forms from its elements in rev-vdW-DF2. It has no spin–orbit coupling, whose lowering of a heavy atom would put deposition further downhill. No rate or simulation uses it. Against the tabulated enthalpies of 12 reductions of gaseous halides and oxides by H₂, the mean absolute error was 0.46 eV (20% of the mean size) in ωB97M-V, 0.55 (23%) in ωB97M(2) and 0.35 (15%) in CCSD(T). So ωB97M-V missed our pass mark (0.5 eV and 15%). On the 26 reactions by which the slabs' methods were checked, the mean absolute error was 0.72 eV (21% of the mean size) in ωB97M-V, 0.85 (25%) in ωB97M(2) and 0.32 (9.4%) in CCSD(T). On the 3 that burn ligands, the mean absolute error was 1.68 eV (2.7% of the mean size) in ωB97M-V, 1.68 (2.7%) in ωB97M(2) and 0.32 (2.1%) in CCSD(T) (on the 1 that gave a value). No scored case had Rh or Ir.", "enthalpy_at_25_°C_eV": {"ωB97M-V": 12.7, "ωB97M(2)": 12.73}}}, "doses": [{"dose": "Sc(acac)3", "sum": "Sc(acac)3(g) + Si* → ScSi(s) + 3 CH2C(O)CHC(CH2)O* + 3 H2(g)", "steps": [{"step": "Sc(acac)3(g) → Sc(acac)3*", "rev-vdW-DF2": [-5.42, 0.0, 3.6, 3.6, 3.6], "r²SCAN+rVV10": [-5.61, 0.0, 3.6, 3.6, 3.6], "optB88-vdW": [-5.84, 0.0, 3.6, 3.6, 3.6], "RPBE": [-2.2, 0.0, 3.6, 3.6, 3.6]}, {"step": "Sc(acac)3* → Sc(CH3C(O)CHC(CH2)O)(acac)2* + H*", "rev-vdW-DF2": [-0.34, 0.74, 6.8, 7.9, 8.8], "r²SCAN+rVV10": [-0.44, 0.74, 6.8, 7.9, 8.8], "optB88-vdW": [-0.41, 0.76, 6.6, 7.7, 8.6], "RPBE": [-0.27, 0.88, 5.3, 6.7, 7.7], "bonds_at_the_saddle": "C–H 1.70 Å", "log10_prefactor": 14.5}, {"step": "Sc(CH3C(O)CHC(CH2)O)(acac)2* → Sc(acac)2* + CH3C(O)CHC(CH2)O*", "rev-vdW-DF2": [-0.99, 0.8, 4.4, 5.9, 6.9], "r²SCAN+rVV10": [-0.99, 0.96, 2.7, 4.5, 5.7], "optB88-vdW": [-0.93, 0.83, 4.1, 5.6, 6.7], "RPBE": [-1.01, 0.62, 6.3, 7.4, 8.2], "bonds_at_the_saddle": "Sc–O 4.12 Å", "log10_prefactor": 12.9}, {"step": "Sc(acac)2* → Sc(CH3C(O)CHC(CH2)O)(acac)* + H*", "rev-vdW-DF2": [-0.4, 0.81, 5.7, 7.0, 7.9], "r²SCAN+rVV10": [-0.47, 0.87, 5.1, 6.5, 7.5], "optB88-vdW": [-0.43, 0.82, 5.7, 7.0, 7.9], "RPBE": [-0.39, 0.89, 4.8, 6.3, 7.3], "bonds_at_the_saddle": "C–H 1.70 Å", "log10_prefactor": 14.1}, {"step": "Sc(CH3C(O)CHC(CH2)O)(acac)* → Sc(acac)* + CH3C(O)CHC(CH2)O*", "note": "Its top isn't a converged saddle, but is held where a learned potential's was.", "rev-vdW-DF2": [1.77, 2.2, -10.4, -6.4, -3.6], "r²SCAN+rVV10": [1.78, 2.45, -13.1, -8.6, -5.5], "optB88-vdW": [1.82, 2.2, -10.4, -6.4, -3.6], "RPBE": [1.51, 2.55, -14.2, -9.5, -6.2], "log10_prefactor": 12.9}, {"step": "Sc(acac)* → Sc(CH3C(O)CHC(CH2)O)* + H*", "rev-vdW-DF2": [0.2, 0.8, 5.5, 6.7, 7.6], "r²SCAN+rVV10": [0.3, 0.91, 4.3, 5.7, 6.8], "optB88-vdW": [0.1, 0.81, 5.4, 6.6, 7.5], "RPBE": [0.79, 0.98, 3.5, 5.1, 6.2], "bonds_at_the_saddle": "C–H 1.58 Å", "log10_prefactor": 13.8}, {"step": "Sc(CH3C(O)CHC(CH2)O)* → Sc* + CH3C(O)CHC(CH2)O*", "rev-vdW-DF2": [1.56, 1.9, -7.1, -3.5, -0.9], "r²SCAN+rVV10": [1.59, 1.96, -7.7, -4.0, -1.3], "optB88-vdW": [1.55, 1.86, -6.7, -3.1, -0.6], "RPBE": [1.14, 1.51, -2.9, 0.0, 2.0], "bonds_at_the_saddle": "Sc–O 4.19 Å", "log10_prefactor": 13.3}, {"step": "CH3C(O)CHC(CH2)O* → CH2C(O)CHC(CH2)O* + H*", "times": "3", "rev-vdW-DF2": [-0.09, 0.77, 5.9, 7.0, 7.8], "r²SCAN+rVV10": [-0.08, 0.84, 5.1, 6.4, 7.3], "optB88-vdW": [-0.13, 0.8, 5.6, 6.8, 7.6], "RPBE": [0.09, 1.03, 3.2, 4.8, 5.9], "bonds_at_the_saddle": "C–H 1.70 Å", "log10_prefactor": 13.8}, {"step": "2 H* → H2*", "times": "3", "rev-vdW-DF2": [0.55, 1.13, 2.1, 4.2, 5.7], "r²SCAN+rVV10": [0.62, 1.21, 1.3, 3.5, 5.1], "optB88-vdW": [0.6, 1.19, 1.5, 3.7, 5.2], "RPBE": [0.55, 1.19, 1.5, 3.7, 5.2], "bonds_at_the_saddle": "H–H 1.36 Å", "log10_prefactor": 14.1}, {"step": "H2* → H2(g)", "times": "3", "rev-vdW-DF2": [0.22, 0.22, 11.9, 12.1, 12.3], "r²SCAN+rVV10": [0.24, 0.24, 11.7, 11.9, 12.1], "optB88-vdW": [0.22, 0.22, 11.8, 12.1, 12.2], "RPBE": [0.05, 0.05, 13.0, 13.1, 13.1], "log10_prefactor": 14.0}, {"step": "Sc* → Sc(s)", "reaction_energy_eV": {"rev-vdW-DF2": -1.38, "r²SCAN+rVV10": -1.45, "optB88-vdW": -1.35, "RPBE": -1.39}}, {"step": "Sc(s) + Si* → ScSi(s)", "reaction_energy_eV": {"rev-vdW-DF2": -1.31, "r²SCAN+rVV10": -1.31, "optB88-vdW": -1.24, "RPBE": -1.1}}]}, {"dose": "Si3H8", "sum": "3 CH2C(O)CHC(CH2)O* + 1/3 Si3H8(g) → 9/4 CH3C(O)CHCCH2(g) + 15/4 CO(g) + 25/12 H2(g) + Si*", "steps": [{"step": "CH2C(O)CHC(CH2)O* → CH2CCHC(CH2)O* + O*", "times": "3/4", "rev-vdW-DF2": [0.09, 1.64, -3.8, -0.9, 1.2], "r²SCAN+rVV10": [0.17, 1.86, -6.0, -2.8, -0.4], "optB88-vdW": [-0.01, 1.6, -3.2, -0.5, 1.5], "RPBE": [0.09, 1.86, -6.0, -2.7, -0.4], "bonds_at_the_saddle": "C–O 1.81 Å", "log10_prefactor": 13.6}, {"step": "CH2CCHC(CH2)O* → CH2C(O)CHCCH* + H*", "times": "3/4", "rev-vdW-DF2": [-0.01, 1.08, 2.5, 4.2, 5.5], "r²SCAN+rVV10": [0.04, 1.2, 1.1, 3.1, 4.5], "optB88-vdW": [0.06, 1.2, 1.1, 3.1, 4.5], "RPBE": [0.23, 1.35, -0.5, 1.8, 3.4], "bonds_at_the_saddle": "C–H 1.57 Å", "log10_prefactor": 13.7}, {"step": "CH2C(O)CHCCH* → CH2C(O)CHCC* + H*", "times": "3/4", "rev-vdW-DF2": [0.26, 1.1, 3.4, 5.2, 6.5], "r²SCAN+rVV10": [0.2, 1.13, 3.1, 5.0, 6.3], "optB88-vdW": [0.14, 1.01, 4.3, 5.9, 7.1], "RPBE": [0.19, 1.09, 3.5, 5.3, 6.5], "bonds_at_the_saddle": "C–H 1.78 Å", "log10_prefactor": 14.9}, {"step": "CH2C(O)CHCC* → CH2CCHCC* + O*", "times": "3/4", "rev-vdW-DF2": [0.0, 1.35, -0.5, 1.9, 3.6], "r²SCAN+rVV10": [0.09, 1.44, -1.4, 1.2, 3.0], "optB88-vdW": [-0.08, 1.39, -0.9, 1.6, 3.3], "RPBE": [-0.1, 1.56, -2.7, 0.1, 2.1], "bonds_at_the_saddle": "C–O 1.80 Å", "log10_prefactor": 13.8}, {"step": "Si3H8(g) → Si3H8*", "times": "1/3", "rev-vdW-DF2": [-2.28, 0.0, 4.9, 4.9, 4.8], "r²SCAN+rVV10": [-2.36, 0.0, 4.9, 4.9, 4.8], "optB88-vdW": [-2.22, 0.0, 4.9, 4.9, 4.8], "RPBE": [-0.95, 0.0, 4.9, 4.9, 4.8]}, {"step": "CH2CCHCC* → CHCCHCC* + H*", "times": "3/4", "rev-vdW-DF2": [0.14, 1.05, 3.7, 5.4, 6.6], "r²SCAN+rVV10": [0.13, 1.13, 2.8, 4.6, 5.9], "optB88-vdW": [0.11, 1.0, 4.1, 5.7, 6.9], "RPBE": [0.18, 1.02, 4.0, 5.6, 6.8], "bonds_at_the_saddle": "C–H 1.74 Å", "log10_prefactor": 14.6}, {"step": "Si3H8* → SiH3SiH2* + SiH3*, with no saddle by assumption", "times": "1/3", "note": "Many starts of Si3H8* fell apart as they relaxed on the learned potential PET-MAD, so the simulation lets it split and rejoin with no saddle, beside any path that has one. DFT didn't test that.", "reaction_energy_eV": {"rev-vdW-DF2": -0.55, "r²SCAN+rVV10": -0.57, "optB88-vdW": -0.7, "RPBE": -0.82}}, {"step": "CHCCHCC* → CCCHCC* + H*", "times": "3/4", "rev-vdW-DF2": [0.07, 0.92, 4.6, 6.1, 7.2], "r²SCAN+rVV10": [0.06, 0.99, 3.8, 5.5, 6.6], "optB88-vdW": [0.01, 0.9, 4.8, 6.3, 7.3], "RPBE": [0.04, 0.96, 4.2, 5.7, 6.9], "bonds_at_the_saddle": "C–H 1.80 Å", "log10_prefactor": 14.2}, {"step": "CCCHCC* → CHCC* + C2*", "times": "3/4", "rev-vdW-DF2": [-0.17, 1.14, 1.6, 3.6, 5.1], "r²SCAN+rVV10": [-0.28, 1.15, 1.6, 3.6, 5.1], "optB88-vdW": [-0.17, 1.2, 1.0, 3.1, 4.6], "RPBE": [-0.07, 1.33, -0.4, 2.0, 3.7], "bonds_at_the_saddle": "C–C 1.84 Å", "log10_prefactor": 13.7}, {"step": "SiH3SiH2* → SiH2* + SiH3*", "times": "1/3", "rev-vdW-DF2": [-0.04, 0.67, 6.1, 7.1, 7.9], "r²SCAN+rVV10": [-0.05, 0.7, 5.7, 6.9, 7.7], "optB88-vdW": [0.02, 0.8, 4.6, 6.0, 6.9], "RPBE": [-0.07, 0.84, 4.2, 5.6, 6.6], "bonds_at_the_saddle": "Si–Si 2.65 Å", "log10_prefactor": 13.0}, {"step": "CHCC* → C2* + CH*", "times": "3/4", "rev-vdW-DF2": [0.28, 1.37, -1.5, 1.0, 2.7], "r²SCAN+rVV10": [0.22, 1.41, -1.9, 0.6, 2.4], "optB88-vdW": [0.27, 1.41, -1.9, 0.6, 2.4], "RPBE": [0.32, 1.49, -2.7, -0.1, 1.8], "bonds_at_the_saddle": "C–C 2.10 Å", "log10_prefactor": 13.0}, {"step": "C2* → 2 C*", "times": "3/2", "rev-vdW-DF2": [1.3, 2.56, -14.0, -9.3, -6.0], "r²SCAN+rVV10": [1.4, 2.66, -15.1, -10.2, -6.8], "optB88-vdW": [1.31, 2.5, -13.4, -8.8, -5.6], "RPBE": [1.6, 2.55, -13.9, -9.2, -5.9], "bonds_at_the_saddle": "C–C 2.31 Å", "log10_prefactor": 13.2}, {"step": "SiH3* → SiH2* + H*", "times": "2/3", "rev-vdW-DF2": [-0.17, 0.23, 10.7, 10.9, 11.1], "r²SCAN+rVV10": [-0.18, 0.24, 10.5, 10.8, 11.0], "optB88-vdW": [-0.1, 0.31, 9.8, 10.2, 10.5], "RPBE": [-0.03, 0.41, 8.7, 9.3, 9.7], "bonds_at_the_saddle": "Si–H 1.97 Å", "log10_prefactor": 12.9}, {"step": "SiH2* → SiH* + H*", "rev-vdW-DF2": [-0.46, 0.2, 11.2, 11.6, 11.8], "r²SCAN+rVV10": [-0.52, 0.22, 11.0, 11.4, 11.7], "optB88-vdW": [-0.5, 0.22, 11.1, 11.5, 11.7], "RPBE": [-0.5, 0.22, 11.0, 11.4, 11.7], "bonds_at_the_saddle": "Si–H 2.05 Å", "log10_prefactor": 13.3}, {"step": "SiH* → Si* + H*", "rev-vdW-DF2": [-0.17, 0.4, 9.0, 9.7, 10.2], "r²SCAN+rVV10": [-0.24, 0.42, 8.8, 9.5, 10.1], "optB88-vdW": [-0.21, 0.41, 8.9, 9.6, 10.1], "RPBE": [-0.25, 0.41, 8.9, 9.6, 10.2], "bonds_at_the_saddle": "Si–H 2.40 Å", "log10_prefactor": 13.2}, {"step": "CH* → C* + H*", "times": "3/4", "rev-vdW-DF2": [0.51, 1.23, 0.9, 3.0, 4.5], "r²SCAN+rVV10": [0.59, 1.33, -0.1, 2.2, 3.8], "optB88-vdW": [0.5, 1.21, 1.2, 3.2, 4.7], "RPBE": [0.7, 1.29, 0.3, 2.5, 4.1], "bonds_at_the_saddle": "C–H 1.84 Å", "log10_prefactor": 13.8}, {"step": "CH2C(O)CHC(CH2)O* + H* → CH3C(O)CHC(CH2)O*", "times": "9/4", "rev-vdW-DF2": [0.09, 0.86, 4.1, 5.6, 6.8], "r²SCAN+rVV10": [0.08, 0.93, 3.3, 5.0, 6.2], "optB88-vdW": [0.13, 0.93, 3.3, 5.0, 6.2], "RPBE": [-0.09, 0.94, 3.2, 4.9, 6.2], "bonds_at_the_saddle": "C–H 1.70 Å", "log10_prefactor": 13.2}, {"step": "CH3C(O)CHC(CH2)O* → CH3C(O)CHCCH2* + O*", "times": "9/4", "rev-vdW-DF2": [-0.09, 1.23, 0.2, 2.4, 3.9], "r²SCAN+rVV10": [0.0, 1.3, -0.6, 1.7, 3.4], "optB88-vdW": [-0.17, 1.28, -0.3, 1.9, 3.5], "RPBE": [-0.14, 1.56, -3.3, -0.5, 1.5], "bonds_at_the_saddle": "C–O 1.73 Å", "log10_prefactor": 13.2}, {"step": "CH3C(O)CHCCH2* → CH3C(O)CHCCH2(g)", "times": "9/4", "rev-vdW-DF2": [3.72, 3.72, -19.8, -13.1, -8.3], "r²SCAN+rVV10": [3.95, 3.95, -22.3, -15.1, -10.0], "optB88-vdW": [3.85, 3.85, -21.2, -14.2, -9.3], "RPBE": [2.54, 2.54, -7.3, -2.7, 0.5], "log10_prefactor": 19.6}, {"step": "C* + O* → CO*", "times": "15/4", "rev-vdW-DF2": [0.41, 1.06, 1.9, 3.9, 5.2], "r²SCAN+rVV10": [0.43, 1.08, 1.7, 3.7, 5.0], "optB88-vdW": [0.49, 1.05, 2.0, 3.9, 5.3], "RPBE": [0.2, 0.97, 2.8, 4.6, 5.9], "bonds_at_the_saddle": "C–O 1.99 Å", "log10_prefactor": 13.2}, {"step": "CO* → CO(g)", "times": "15/4", "rev-vdW-DF2": [1.67, 1.67, -1.0, 1.9, 4.0], "r²SCAN+rVV10": [1.74, 1.74, -1.8, 1.3, 3.5], "optB88-vdW": [1.69, 1.69, -1.3, 1.8, 3.9], "RPBE": [1.16, 1.16, 4.4, 6.4, 7.8], "log10_prefactor": 16.6}, {"step": "2 H* → H2*", "times": "25/12", "values": "as above"}, {"step": "H2* → H2(g)", "times": "25/12", "values": "as above"}]}]}, "competing_reactions": {"fastest_steps_of_each_reactant_and_ligand": {"Sc(acac)3*": [{"step": "Sc(acac)3* → Sc(CH3C(O)CHC(CH2)O)(acac)2* + H*", "values": "as above"}, {"step": "Sc(acac)3* → Sc(acac)2* + acac*", "rev-vdW-DF2": [-0.85, 0.88, 4.7, 6.4, 7.5], "r²SCAN+rVV10": [-0.88, 1.04, 3.1, 5.0, 6.4], "optB88-vdW": [-0.78, 0.9, 4.6, 6.2, 7.4], "RPBE": [-0.73, 0.71, 6.6, 7.9, 8.8], "bonds_at_the_saddle": "Sc–O 3.80 Å", "log10_prefactor": 14.1}, {"step": "Sc(acac)3* + H* → Sc(acac)2* + Hacac*", "rev-vdW-DF2": [-0.1, -14.8, -9.9, -6.4], "r²SCAN+rVV10": [-0.08, 2.81, -16.6, -11.3, -7.6], "optB88-vdW": [0.04, 2.78, -16.3, -11.1, -7.4], "RPBE": [0.09, 2.8, -16.5, -11.3, -7.6], "bonds_at_the_saddle": "Sc–O 4.11 Å, O–H 1.32 Å", "log10_prefactor": 13.4}, {"step": "Sc(acac)3* → Sc(acac)3(g)", "rev-vdW-DF2": [5.42, 5.42, -36.0, -25.8, -18.7], "r²SCAN+rVV10": [5.61, 5.61, -38.0, -27.4, -20.1], "optB88-vdW": [5.84, 5.84, -40.5, -29.5, -21.8], "RPBE": [2.2, 2.2, -1.7, 2.5, 5.4], "log10_prefactor": 21.8}], "Si3H8*": [{"step": "Si3H8* → SiH3SiH2* + SiH3*, with no saddle by assumption", "values": "as above"}, {"step": "Si3H8* → SiH3SiH2SiH2* + H*", "rev-vdW-DF2": [-0.3, 0.09, 12.8, 12.9, 13.0], "r²SCAN+rVV10": [-0.28, 0.13, 12.3, 12.5, 12.7], "optB88-vdW": [-0.34, 0.09, 12.8, 12.9, 13.0], "RPBE": [-0.34, 0.09, 12.8, 12.9, 13.0], "bonds_at_the_saddle": "Si–H 2.19 Å", "log10_prefactor": 13.7}, {"step": "Si3H8* → SiH3SiH2* + SiH3*", "rev-vdW-DF2": [-0.55, 0.1, 12.3, 12.6, 12.7], "r²SCAN+rVV10": [-0.57, 0.16, 11.7, 12.1, 12.3], "optB88-vdW": [-0.7, 0.05, 12.8, 13.0, 13.1], "RPBE": [-0.82, 0.07, 12.6, 12.8, 12.9], "bonds_at_the_saddle": "Si–Si 3.32 Å", "log10_prefactor": 13.5}, {"step": "Si3H8* → Si3H8(g)", "rev-vdW-DF2": [2.28, 2.28, -4.9, -0.6, 2.4], "r²SCAN+rVV10": [2.36, 2.36, -5.8, -1.3, 1.8], "optB88-vdW": [2.22, 2.22, -4.3, -0.1, 2.8], "RPBE": [0.95, 0.95, 9.3, 11.1, 12.4], "log10_prefactor": 19.4}], "acac*": [{"step": "acac* → CH3C(O)CHC(CH2)O* + H*", "rev-vdW-DF2": [-0.48, 0.62, 7.4, 8.3, 9.0], "r²SCAN+rVV10": [-0.55, 0.7, 6.5, 7.6, 8.4], "optB88-vdW": [-0.56, 0.6, 7.6, 8.5, 9.1], "RPBE": [-0.55, 0.67, 6.8, 7.8, 8.6], "bonds_at_the_saddle": "C–H 1.61 Å", "log10_prefactor": 13.7}]}, "the_precursor_alone": {"about": "One dose and purge of the precursor on the clean face at 400 °C, in rev-vdW-DF2's simulation.", "gases_given_off_less_taken_up_per_nm2": {"H2(g)": 1.6, "Sc(acac)3(g)": -1.0}, "left_on_each_nm2": {"Sc(CH3C(O)CHC(CH2)O)(acac)*": 1.0, "CH2C(O)CHC(CH2)O*": 1.0}, "one_of_its_routes": "Sc(acac)3(g) → Sc(CH3C(O)CHC(CH2)O)(acac)* + CH2C(O)CHC(CH2)O* + 3/2 H2(g)", "steps": [{"step": "Sc(acac)3(g) → Sc(acac)3*", "values": "as above"}, {"step": "Sc(acac)3* → Sc(CH3C(O)CHC(CH2)O)(acac)2* + H*", "values": "as above"}, {"step": "Sc(CH3C(O)CHC(CH2)O)(acac)2* → Sc(acac)2* + CH3C(O)CHC(CH2)O*", "values": "as above"}, {"step": "Sc(acac)2* → Sc(CH3C(O)CHC(CH2)O)(acac)* + H*", "values": "as above"}, {"step": "CH3C(O)CHC(CH2)O* → CH2C(O)CHC(CH2)O* + H*", "values": "as above"}, {"step": "2 H* → H2*", "times": "3/2", "values": "as above"}, {"step": "H2* → H2(g)", "times": "3/2", "values": "as above"}]}, "by_thermodynamics": {"about": "Each reactant's most favourable overall reaction by itself or with the film, whatever its rate, among the calculated solids and this network's gases, by rev-vdW-DF2's free energy at 300 °C.", "Sc(acac)3": {"reaction": "27/2 ScSi(s) + Sc(acac)3(g) → 2 Sc2O3(s) + 21/2 ScH2(s) + 27/2 SiC(s) + 3/2 C(s)", "electronic energy, and free energy at 200, 300 and 400 °C with each gas at 1 bar, in eV": {"rev-vdW-DF2": [-24.9, -23.74, -23.03, -22.34], "r²SCAN+rVV10": [-27.72, -26.56, -25.86, -25.16], "optB88-vdW": [-27.28, -26.12, -25.41, -24.72], "RPBE": [-14.41, -13.25, -12.54, -11.85]}, "agreement": "The functionals agree on the sign at 300 °C, where they differ by up to 13.32 eV, or 61% of its mean size."}, "Si3H8": {"reaction": "Si3H8(g) → 3 Si(s) + 4 H2(g)", "electronic energy, and free energy at 200, 300 and 400 °C with each gas at 1 bar, in eV": {"rev-vdW-DF2": [-0.87, -2.29, -2.55, -2.82], "r²SCAN+rVV10": [-0.72, -2.15, -2.41, -2.68], "optB88-vdW": [-0.78, -2.2, -2.47, -2.74], "RPBE": [-0.21, -1.63, -1.89, -2.16]}, "agreement": "The functionals agree on the sign at 300 °C, where they differ by up to 0.66 eV, or 28% of its mean size."}}, "decomposition_in_the_gas": {"method": "Single points in Gaussian bases in our DFT code, on PBE0-D3(BJ) structures, for the single steps that a search with the learned potential OrbMol-v2 found likeliest. Saddles have transition-state theory's rates, and bonds that break without one a ceiling, from rejoining at every collision. The rates are for 10 Pa of the vapour in 100 Pa of N2, and are forward ones alone, so less is lost where the products rejoin. Surfaces, chains and routes of several steps aren't counted, and can be far faster. Against 5 measured rates of silanes' and aluminium alkyls' eliminations at high pressure, the rates were off by a mean factor of 18.1 in ωB97M-V, 19.8 in PBE0-D3(BJ) and 86.0 in r²SCAN-D4. As free-energy barriers, in ωB97M-V, 8 differences between them of over 0.2 eV (0.68 on average) were 29% off, and 100% had the right sign. So ωB97M-V missed our pass mark (tenfold, with differences under 50% off and 85% right in sign). No transition metal's rate was checked, nor the slowing at low pressure. These rates aren't in the simulation.", "Sc(acac)3": {"fastest_at_400_°C": "Sc(acac)3 → Sc(CH3C(O)CHC(CH2)O)(acac) + Hacac", "log10 of a ceiling on the calculated channels' forward rate per second at 200, 300 and 400 °C": {"ωB97M-V": [-12.7, -7.0, -3.0], "PBE0-D3(BJ)": [-10.7, -5.3, -1.6], "r²SCAN-D4": [-11.4, -6.0, -2.1], "ωB97M(2)": [-13.0, -7.3, -3.2]}}, "Si3H8": {"fastest_at_400_°C": "Si3H8 → SiH3SiH + SiH4", "log10 of a ceiling on the calculated channels' forward rate per second at 200, 300 and 400 °C": {"ωB97M-V": [-6.4, -2.3, 0.6], "PBE0-D3(BJ)": [-8.8, -4.2, -1.2], "r²SCAN-D4": [-8.9, -4.2, -1.1], "ωB97M(2)": [-6.9, -2.7, 0.2], "CCSD(T)": [-7.0, -2.7, 0.2]}}}}, "simulated_growth": {"about": "Simulated every 25 °C. Growth is the metal's atoms a nm² in the last cycle, and counts from 0.15. It's unlimited, as in chemical vapour deposition, if it's over 30 or if a dose of the precursor by itself still deposits over a quarter as much after 200 to 1,900 s of it, on the shared steps, which lack any traps or routes that this cycle's add. That deposit may then still be changing, by tenfold or more. What one reactant deposits otherwise is named at about that share, and etching is a net loss of the metal. Such rates assume an endless supply of gas. Self-limited growth needn't be saturated, since the cycle may clear the residues that stop a reactant by itself. A window is where growth is self-limited, the metal's share of the deposit is within 9 at.% of the film's, the precursor doesn't go on depositing with its residues, and no foreign solid is named. One is named only if it's favoured at the end of every dose (in unlimited growth, of the precursor's), among the elements and the incomplete set of compounds, nearly all binary, that were calculated. The face also has to hold over one atom a nm² of each of its foreign elements, even if only in whole ligands, so a solid may be favoured within a window too. Of several, the one that gains most for each of its atoms is named, though another may be more stable. All four functionals put every checked deposition from a halide, a carbonyl or RuO4 too far uphill, by about half of its enthalpy's mean size, so a lack of growth, or etching, may be false even where they agree.", "doubt": "As the precursor lands, a ligand already lets go of much of its hold on the metal, so its binding includes that, and its first barriers aren't those of the whole molecule. Whether a search finds such a form is partly chance, and can make similar precursors' binding differ by over 2 eV. The precursor's carbon has no sink in the model's main runs, so any that stays shuts the face, and limits the growth by assumption. A lack of deposition by the precursor alone, or a window's upper end, is therefore no sign that it's stable. In the other limit, if its carbon can also become graphite with no barrier, which may be too easy, the precursor alone still stops up to 650 °C in rev-vdW-DF2. Other residues, or fragments that don't reach bare C, can still shut the face, so that is no sign of stability either.", "rev-vdW-DF2": {"outcomes": {"50 °C": "no growth of ScSi, with solid Sc2O3 favoured", "75 to 250 °C": "no growth of ScSi, with solid SiC favoured", "275 to 375 °C": "no growth of ScSi, with solid C favoured", "400 to 650 °C": "no growth of ScSi, with solid SiC favoured"}, "°C": [100, 150, 200, 250, 300, 350, 400], "Sc in a cycle": [0, 0, 0, 0, 0, 0, 0], "Si in a cycle": [0, 0, 0, 0, 0, 0, 0], "Sc from the precursor alone, with no sink for its carbon": [0, 0, 0, 0, 0, 0, 0], "Sc from the precursor alone, if its residues can form solids, and its carbon graphite, with no barrier": [0, 0, 0, 0, 0, 0, 0], "C left in broken ligands by its first dose": [10, 10, 10, 10, 10, 10, 10], "at_400_°C_where_the_cycles_give_no_growth": {"left_on_each_nm2": {"Si*": 17, "O*": 1.0, "Sc(CH3C(O)CHC(CH2)O)(acac)*": 1.0, "CCCC*": 0.99}, "most_limiting_step": "Sc(CH3C(O)CHC(CH2)O)* → Sc* + CH3C(O)CHC(CH2)O*, in the dose and purge of Si3H8. Its barrier on the bare face is 1.90 eV. Made ten times faster both ways, it raises the growth a few cycles later from 0.00017 to 0.00063, the most of 27 tried that pile up no residue. Over the last 20 of 200 more cycles the mean growth is 0.00094 with that haste, and 0.00042 without. It makes a bare adatom, which real growth may not need."}}, "r²SCAN+rVV10": {"outcomes": {"50 °C": "no growth of ScSi, with solid Sc2O3 favoured", "75 to 350 °C": "no growth of ScSi, with solid SiC favoured", "375 to 400 °C": "no growth of ScSi, with solid C favoured", "425 to 650 °C": "no growth of ScSi, with solid SiC favoured"}, "°C": [100, 150, 200, 250, 300, 350, 400], "Sc in a cycle": [0, 0, 0, 0, 0, 0, 0], "Si in a cycle": [0, 0, 0, 0, 0, 0, 0], "Sc from the precursor alone, with no sink for its carbon": [0, 0, 0, 0, 0, 0, 0], "Sc from the precursor alone, if its residues can form solids, and its carbon graphite, with no barrier": [0, 0, 0, 0, 0, 0, 0], "C left in broken ligands by its first dose": [10, 10, 10, 10, 10, 10, 10], "at_400_°C_where_the_cycles_give_no_growth": {"left_on_each_nm2": {"Si*": 15, "Sc(CH3C(O)CHC(CH2)O)(acac)*": 1.0, "CH2C(O)CHC(CH2)O*": 0.95, "O*": 0.11}}}, "optB88-vdW": {"outcomes": {"50 to 75 °C": "no growth of ScSi, with solid Sc2O3 favoured", "100 to 250 °C": "no growth of ScSi, with solid SiC favoured", "275 to 375 °C": "no growth of ScSi, with solid C favoured", "400 to 650 °C": "no growth of ScSi, with solid SiC favoured"}, "°C": [100, 150, 200, 250, 300, 350, 400], "Sc in a cycle": [0, 0, 0, 0, 0, 0, 0], "Si in a cycle": [0, 0, 0, 0, 0, 0, 0], "Sc from the precursor alone, with no sink for its carbon": [0, 0, 0, 0, 0, 0, 0], "Sc from the precursor alone, if its residues can form solids, and its carbon graphite, with no barrier": [0, 0, 0, 0, 0, 0, 0], "still_changing_in_the_last_cycle": "450 °C", "C left in broken ligands by its first dose": [10, 10, 10, 10, 10, 10, 10], "at_400_°C_where_the_cycles_give_no_growth": {"left_on_each_nm2": {"Si*": 16, "Sc(CH3C(O)CHC(CH2)O)(acac)*": 1.0, "O*": 0.73, "CCCC*": 0.7}, "most_limiting_step": "Sc(CH3C(O)CHC(CH2)O)* → Sc* + CH3C(O)CHC(CH2)O*, in the dose and purge of Si3H8. Its barrier on the bare face is 1.86 eV. Made ten times faster both ways, it raises the growth a few cycles later from 3e-08 to 2.3e-07, the most of 40 tried that pile up no residue. Over the last 20 of 200 more cycles the mean growth is 8.8e-07 with that haste, and 1.2e-07 without. It makes a bare adatom, which real growth may not need."}}, "RPBE": {"outcomes": {"50 to 75 °C": "no growth of ScSi, with solid Sc2O3 favoured", "100 to 200 °C": "no growth of ScSi, with solid SiC favoured", "225 to 325 °C": "no growth of ScSi, with solid C favoured", "350 to 650 °C": "no growth of ScSi, with solid SiC favoured"}, "°C": [100, 150, 200, 250, 300, 350, 400], "Sc in a cycle": [0, 0, 0, 0, 0, 0, 0], "Si in a cycle": [0, 0, 0, 0, 0, 0, 0], "Sc from the precursor alone, with no sink for its carbon": [0, 0, 0, 0, 0, 0, 0], "Sc from the precursor alone, if its residues can form solids, and its carbon graphite, with no barrier": [0, 0, 0, 0, 0, 0, 0], "still_changing_in_the_last_cycle": "550 °C", "C left in broken ligands by its first dose": [10, 10, 10, 10, 10, 9.9, 9.3], "at_400_°C_where_the_cycles_give_no_growth": {"left_on_each_nm2": {"Si*": 14, "O*": 1.1, "Sc(CH3C(O)CHC(CH2)O)(acac)*": 1.0, "CCCC*": 0.93}, "most_limiting_step": "Sc(CH3C(O)CHC(CH2)O)(acac)* → Sc(acac)* + CH3C(O)CHC(CH2)O*, in the dose and purge of Si3H8. Its barrier on the bare face is 2.55 eV. Made ten times faster both ways, it raises the growth a few cycles later from 1.3e-05 to 0.00013, the most of 1 tried that pile up no residue. Over the last 20 of 200 more cycles the mean growth is 0.00013 with that haste, and 1.3e-05 without."}}, "rev-vdW-DF2, if every adsorbate crowds every other": {"50 to 75 °C": "no growth of ScSi, with solid Sc2O3 favoured", "100 to 150 °C": "no growth of ScSi, with solid SiC favoured", "175 to 200 °C": "no growth of ScSi", "225 to 525 °C": "no growth of ScSi, with solid SiC favoured", "550 to 600 °C": "no growth of ScSi, with solid Sc2O3 favoured", "625 to 650 °C": "no growth of ScSi"}}, "one_simulated_cycle": {"about": "Cycle 100 of rev-vdW-DF2's simulation at 400 °C, on each nm². Only the largest amounts are given.", "doses": [{"dose": "Sc(acac)3", "gases_given_off_less_taken_up": {}, "left_after_its_purge": {"Si*": 17, "O*": 1.0, "Sc(CH3C(O)CHC(CH2)O)(acac)*": 1.0, "CCCC*": 0.99}, "change_in_solids": {}}, {"dose": "Si3H8", "gases_given_off_less_taken_up": {}, "left_after_its_purge": {"Si*": 17, "O*": 1.0, "Sc(CH3C(O)CHC(CH2)O)(acac)*": 1.0, "CCCC*": 0.99}, "change_in_solids": {}}]}, "simulated_window_up_to_400_°C": {"rev-vdW-DF2": "none", "r²SCAN+rVV10": "none", "optB88-vdW": "none", "RPBE": "none", "agreement": "No functional has one.", "rev-vdW-DF2, if every adsorbate crowds every other": "none"}}